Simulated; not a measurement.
{"subject": "Diffusion of O along the Σ5 (001) twist boundary of Al (fcc)", "series": ["Solutes and the host's own atoms diffusing along the Σ5 (001) twist boundary of Al (fcc), in which the moving element changes", "Diffusion of O along grain boundaries of Al (fcc), in which the boundary changes", "Diffusion of O along the Σ5 (001) twist boundary of metals, in which the host changes"], "method": "Plane-wave PAW r²SCAN, at a cutoff of 540 eV, with no spin–orbit coupling, zero-point energy, tunnelling or entropy. The periodic cell has 150 sites and one defect, 8.9 Å from its images. Its size is fixed, as are the atoms at its second boundary, 16.3 Å away on one side and 14.2 Å on the other side. The perfect crystal's cell has 108 sites, and meshes that are about as dense. A learned potential proposed the defect's forms and the hops between them, some of several atoms at once, within about 4.5 Å of the boundary. An optimiser of ours then relaxed on r²SCAN's forces the forms that might be lowest, and the forms and saddles of the lowest routes, aiming at 0.03 eV/Å, on 5 k-points and with a Gaussian smearing of 0.25 eV. Those runs had no spin. Hops in which atoms pass from site to site in a ring round the cell were left out. Each relaxed hop was traced from end to end, in steps that move no atom by more than about 1 Å, so a short one may have no points but its ends and its top. No frequencies were calculated. Each energy is a single point on 24 k-points, with a search for lower electronic states, extrapolated from a smearing of 0.15 eV. There the program solves a few k-points and interpolates to the rest, and the search's trials take a coarser mesh. The other methods are such single points on r²SCAN's deciding structures, on 24 k-points, scaled to their own volume of Al: PBEsol (510 eV, lengths × 1.0048) and RPBE (510 eV, lengths × 1.0177). Lengths, charges and moments are r²SCAN's. A route is a chain of hops that carries O on without end, at least partly along the named direction, and its migration barrier is its highest point over that defect's lowest form. Each activation energy counts from the lowest state in its own cell, so where the boundary binds the mover it can have a higher one than the crystal and still carry more. An activation energy adds the cost of forming that defect from the lowest state of O in the same cell, with the host's atoms taken from or given to the perfect crystal. O was made to travel only as an interstitial.", "known_errors": "In random cases without a gap, a second search, twice as hard and on another potential, changed the easiest direction's value by 0.03 eV on average (2% of the mean value), and by over 0.1 eV in 4 of 32, and the other direction's by 0.02 eV on average (1% of the mean value), and by over 0.1 eV in 3 of 32. In tests, mostly of metals' grain boundaries, a new search in a cell of about twice the area changed the easiest direction's value by 0.15 eV on average (8% of the mean value), and by over 0.1 eV in 7 of 12, and the other direction's by 0.13 eV on average (6% of the mean value), and by over 0.1 eV in 3 of 11. One ordered boundary or interface at 0 K isn't a real one, which is more disordered and has many routes.", "lab_check": "This sort missed its lab check, of activation energies in metals. Differences between guests in one metal were off by 0.41 eV, or 148% of their measured size. Differences between metals' self-diffusion were off by 0.50 eV, or 54% of their measured size. Most guests' measurements are of the triple product, which includes segregation, and were compared with the route's top over the guest in the perfect crystal. The median of three of our higher-energy boundaries stood for a polycrystal. Each was taken in its easiest direction, though a real polycrystal needs the harder ones too.", "clean_boundary": {"method": "r²SCAN", "crystal": "fcc", "sigma": 5, "disorientation_deg": 36.87, "energy_J_m2": 0.483, "excess_volume_A": 0.28, "work_of_separation_J_m2": 1.65, "roomiest_hole_radius_A": 2.11, "roomiest_hole_radius_in_the_bulk_A": 2.0, "repeat_in_coincidence_cells": 1, "found_by": "A search of 1,815 trials on interatomic potentials, ranked by the learned PET-MAD, varied the grains' slide, the boundary's number of atoms and its repeat, at the crystal's composition. r²SCAN relaxed the lowest candidates, and this is the lowest of those that ended soundly, or the simplest that ties with it."}, "in_the_perfect_crystal": [{"defect": "O on a site", "searched": {"PET-MAD": {"starts": 5, "forms": 1}, "r²SCAN": {"forms": 1}}, "forms": [{"form": "A", "O": {"neighbours_A": {"Al": [1.79, 1.8, 1.8]}, "next_atom_beyond_those_A": 3.31, "Voronoi_volume_A3": 13.9, "from_the_nearest_Al_site_A": 1.72}, "over_the_lowest_form_eV": {"r²SCAN": 0.0}}], "lowest_form_over_the_lowest_state_of_O_here_eV": {"r²SCAN": 0.62, "PBEsol": 0.69, "RPBE": 0.5}}, {"defect": "O as an interstitial", "searched": {"PET-MAD": {"starts": 19, "forms": 1, "paths": 5}, "r²SCAN": {"forms": 1, "paths": 1}}, "forms": [{"form": "A", "O": {"neighbours_A": {"Al": [1.86, 1.86, 1.86, 1.87]}, "next_atom_beyond_those_A": 3.32, "Voronoi_volume_A3": 10.1}, "over_the_lowest_form_eV": {"r²SCAN": 0.0}}], "lowest_form_over_the_lowest_state_of_O_here_eV": {"r²SCAN": 0.0, "PBEsol": 0.0, "RPBE": 0.0}, "main_hops": [{"hop": 1, "between_forms": ["A", "A"], "atoms_that_move_A": [["O", 2.0]], "O_at_the_top": {"neighbours_A": {"Al": [1.8, 1.8, 2.08, 2.08]}, "next_atom_beyond_those_A": 2.84, "Voronoi_volume_A3": 9.9}, "top_over_its_two_ends_eV": {"r²SCAN": [1.24, 1.24]}, "top_over_the_lowest_form_eV": {"r²SCAN": 1.24}}], "lowest_route_in_any_direction": {"hops_in_a_repeat": 2, "repeat_A": 2.83, "highest_hop": 1, "migration_barrier_eV": {"r²SCAN": 1.24, "PBEsol": 1.04, "RPBE": 1.01}}}], "at_the_boundary": [{"defect": "O on a site", "searched": {"PET-MAD": {"starts": 36, "forms": 20}, "r²SCAN": {"forms": 5}}, "forms": [{"form": "A", "O": {"height_A": 0.16, "neighbours_A": {"Al": [1.87, 1.91, 1.94, 1.98]}, "next_atom_beyond_those_A": 3.23, "Voronoi_volume_A3": 12.1, "from_the_nearest_Al_site_A": 1.35}, "over_the_lowest_form_eV": {"r²SCAN": 0.0}}, {"form": "B", "O": {"height_A": 0.15, "neighbours_A": {"Al": [1.87, 1.91, 1.94, 1.98]}, "next_atom_beyond_those_A": 3.24, "Voronoi_volume_A3": 12.1, "from_the_nearest_Al_site_A": 1.32}, "over_the_lowest_form_eV": {"r²SCAN": 0.02}}, {"form": "C", "O": {"height_A": 0.16, "neighbours_A": {"Al": [1.87, 1.91, 1.95, 1.97]}, "next_atom_beyond_those_A": 3.24, "Voronoi_volume_A3": 12.1, "from_the_nearest_Al_site_A": 1.33}, "over_the_lowest_form_eV": {"r²SCAN": 0.03}}], "lowest_form_over_the_lowest_state_of_O_here_eV": {"r²SCAN": 0.42, "PBEsol": 0.44, "RPBE": 0.38}}, {"defect": "O as an interstitial", "searched": {"PET-MAD": {"starts": 138, "forms": 60, "paths": 834}, "r²SCAN": {"forms": 58, "paths": 27, "further_tops_looked_at": 120}}, "forms": [{"form": "A", "O": {"height_A": 1.98, "neighbours_A": {"Al": [1.88, 1.89, 1.89, 1.89]}, "next_atom_beyond_those_A": 3.28, "Voronoi_volume_A3": 10.6}, "over_the_lowest_form_eV": {"r²SCAN": 0.0}}, {"form": "B", "O": {"height_A": 2.04, "neighbours_A": {"Al": [1.85, 1.87, 1.87, 1.91]}, "next_atom_beyond_those_A": 3.3, "Voronoi_volume_A3": 10.5}, "over_the_lowest_form_eV": {"r²SCAN": 0.09}}, {"form": "C", "O": {"height_A": 0.0, "neighbours_A": {"Al": [1.9, 1.9, 1.9, 1.91]}, "next_atom_beyond_those_A": 3.32, "Voronoi_volume_A3": 11.4}, "over_the_lowest_form_eV": {"r²SCAN": 0.2}}, {"form": "D", "O": {"height_A": 0.22, "neighbours_A": {"Al": [1.76, 1.79, 1.81]}, "next_atom_beyond_those_A": 2.97, "Voronoi_volume_A3": 12.3}, "over_the_lowest_form_eV": {"r²SCAN": 0.28}}, {"form": "E", "O": {"height_A": 0.23, "neighbours_A": {"Al": [1.76, 1.79, 1.81]}, "next_atom_beyond_those_A": 2.97, "Voronoi_volume_A3": 12.3}, "over_the_lowest_form_eV": {"r²SCAN": 0.29}}, {"form": "F", "O": {"height_A": 0.23, "neighbours_A": {"Al": [1.76, 1.79, 1.81]}, "next_atom_beyond_those_A": 2.97, "Voronoi_volume_A3": 12.3}, "over_the_lowest_form_eV": {"r²SCAN": 0.29}}, {"form": "G", "O": {"height_A": 0.22, "neighbours_A": {"Al": [1.76, 1.79, 1.81]}, "next_atom_beyond_those_A": 2.94, "Voronoi_volume_A3": 12.3}, "over_the_lowest_form_eV": {"r²SCAN": 0.29}}, {"form": "H", "O": {"height_A": 0.22, "neighbours_A": {"Al": [1.76, 1.79, 1.82]}, "next_atom_beyond_those_A": 2.93, "Voronoi_volume_A3": 12.2}, "over_the_lowest_form_eV": {"r²SCAN": 0.3}}, {"form": "I", "O": {"height_A": 0.22, "neighbours_A": {"Al": [1.76, 1.79, 1.81]}, "next_atom_beyond_those_A": 2.95, "Voronoi_volume_A3": 12.2}, "over_the_lowest_form_eV": {"r²SCAN": 0.3}}], "lowest_form_over_the_lowest_state_of_O_here_eV": {"r²SCAN": 0.0, "PBEsol": 0.0, "RPBE": 0.0}, "main_hops": [{"hop": 1, "between_forms": ["I", "E"], "atoms_that_move_A": [["O", 2.15]], "O_at_the_top": {"height_A": 0.11, "neighbours_A": {"Al": [1.81, 1.81, 1.92]}, "next_atom_beyond_those_A": 2.37, "Voronoi_volume_A3": 11.6}, "top_over_its_two_ends_eV": {"r²SCAN": [0.38, 0.39]}, "top_over_the_lowest_form_eV": {"r²SCAN": 0.68}}, {"hop": 2, "between_forms": ["F", "D"], "atoms_that_move_A": [["O", 2.16]], "O_at_the_top": {"height_A": 0.12, "neighbours_A": {"Al": [1.8, 1.81, 1.91]}, "next_atom_beyond_those_A": 2.4, "Voronoi_volume_A3": 11.6}, "top_over_its_two_ends_eV": {"r²SCAN": [0.4, 0.41]}, "top_over_the_lowest_form_eV": {"r²SCAN": 0.69}}, {"hop": 3, "between_forms": ["D", "H"], "atoms_that_move_A": [["O", 2.17]], "O_at_the_top": {"height_A": 0.11, "neighbours_A": {"Al": [1.81, 1.81, 1.93]}, "next_atom_beyond_those_A": 2.36, "Voronoi_volume_A3": 11.5}, "top_over_its_two_ends_eV": {"r²SCAN": [0.42, 0.41]}, "top_over_the_lowest_form_eV": {"r²SCAN": 0.71}}, {"hop": 4, "between_forms": ["G", "E"], "atoms_that_move_A": [["O", 2.14]], "O_at_the_top": {"height_A": 0.09, "neighbours_A": {"Al": [1.81, 1.81, 1.94, 2.34]}, "next_atom_beyond_those_A": 2.99, "Voronoi_volume_A3": 11.5}, "top_over_its_two_ends_eV": {"r²SCAN": [0.41, 0.42]}, "top_over_the_lowest_form_eV": {"r²SCAN": 0.71}}, {"hop": 5, "between_forms": ["C", "H"], "atoms_that_move_A": [["O", 1.86]], "O_at_the_top": {"height_A": 0.33, "neighbours_A": {"Al": [1.79, 1.8, 2.01, 2.24]}, "next_atom_beyond_those_A": 3.02, "Voronoi_volume_A3": 11.1}, "top_over_its_two_ends_eV": {"r²SCAN": [0.51, 0.41]}, "top_over_the_lowest_form_eV": {"r²SCAN": 0.71}}, {"hop": 6, "between_forms": ["F", "C"], "atoms_that_move_A": [["O", 1.84]], "O_at_the_top": {"height_A": 0.33, "neighbours_A": {"Al": [1.79, 1.8, 2.01, 2.27]}, "next_atom_beyond_those_A": 3.02, "Voronoi_volume_A3": 11.2}, "top_over_its_two_ends_eV": {"r²SCAN": [0.43, 0.53]}, "top_over_the_lowest_form_eV": {"r²SCAN": 0.73}}, {"hop": 7, "between_forms": ["C", "G"], "atoms_that_move_A": [["O", 1.88]], "O_at_the_top": {"height_A": 0.34, "neighbours_A": {"Al": [1.79, 1.8, 2.01, 2.25]}, "next_atom_beyond_those_A": 3.02, "Voronoi_volume_A3": 11.1}, "top_over_its_two_ends_eV": {"r²SCAN": [0.53, 0.44]}, "top_over_the_lowest_form_eV": {"r²SCAN": 0.73}}, {"hop": 8, "between_forms": ["C", "I"], "atoms_that_move_A": [["O", 1.84]], "O_at_the_top": {"height_A": 0.33, "neighbours_A": {"Al": [1.79, 1.8, 2.01, 2.25]}, "next_atom_beyond_those_A": 3.03, "Voronoi_volume_A3": 11.1}, "top_over_its_two_ends_eV": {"r²SCAN": [0.54, 0.44]}, "top_over_the_lowest_form_eV": {"r²SCAN": 0.74}}], "lowest_route_along_[310]": {"hops_in_a_repeat": 4, "repeat_A": {"[310]": 6.32, "[-130]": 0.0}, "highest_hop": 8, "migration_barrier_eV": {"r²SCAN": 0.74, "PBEsol": 0.66, "RPBE": 0.63}}, "lowest_route_along_[-130]": {"hops_in_a_repeat": 4, "repeat_A": {"[310]": 0.0, "[-130]": 6.32}, "highest_hop": 6, "migration_barrier_eV": {"r²SCAN": 0.73, "PBEsol": 0.66, "RPBE": 0.62}}}], "result": {"in the perfect crystal": {"carried_in_r²SCAN_by": "O as an interstitial", "activation_energy_eV": {"r²SCAN": 1.24, "PBEsol": 1.04, "RPBE": 1.01}}, "along [310]": {"carried_in_r²SCAN_by": "O as an interstitial", "activation_energy_eV": {"r²SCAN": 0.74, "PBEsol": 0.66, "RPBE": 0.63}}, "along [-130]": {"carried_in_r²SCAN_by": "O as an interstitial", "activation_energy_eV": {"r²SCAN": 0.73, "PBEsol": 0.66, "RPBE": 0.62}}, "segregation_energy_eV_negative_if_bound": {"r²SCAN": -0.19, "PBEsol": -0.14, "RPBE": -0.14}, "easiest_top_over_the_lowest_state_in_the_perfect_crystal_eV": {"r²SCAN": 0.54, "PBEsol": 0.52, "RPBE": 0.48}, "easiest_direction_less_the_perfect_crystal_eV": {"r²SCAN": -0.51, "PBEsol": -0.38, "RPBE": -0.39}, "agreement": "The methods agree on the sign. In r²SCAN, PBEsol and RPBE the activation energy is lower along the boundary. They span 0.13 eV, or 25% of the largest.", "with_the_segregation_energy_counted": {"about": "That difference plus the segregation energy is the change in the activation energy of the flux of O, while it's dilute and in equilibrium with the perfect crystal. A strongly bound one soon fills its sites, and then gains less.", "easiest_direction_less_the_perfect_crystal_eV": {"r²SCAN": -0.7, "PBEsol": -0.52, "RPBE": -0.53}, "agreement": "The methods agree on the sign. In r²SCAN, PBEsol and RPBE that flux has a lower activation energy along the boundary. They span 0.18 eV, or 26% of the largest."}, "log10_rates": {"about": "The common logarithm of (kT/h) exp(−E/kT), per second, with that activation energy as E. The prefactor is assumed, and entropies and correlation are left out, so it may be off by a few powers of ten.", "at_100_C": {"easiest direction": {"r²SCAN": 3.0, "PBEsol": 4.0, "RPBE": 4.5, "spread": 1.5}, "perfect crystal": {"r²SCAN": -3.9, "PBEsol": -1.2, "RPBE": -0.8, "spread": 3.1}}, "at_400_C": {"easiest direction": {"r²SCAN": 7.7, "PBEsol": 8.2, "RPBE": 8.5, "spread": 0.8}, "perfect crystal": {"r²SCAN": 3.9, "PBEsol": 5.4, "RPBE": 5.6, "spread": 1.7}}}}, "structures": {"of": "O as an interstitial, at the boundary, relaxed in r²SCAN", "cell_A": [[6.3161, 6.3161, 0.0], [-6.3161, 6.3161, 0.0], [0.5753, -1.768, 30.5268]], "boundary_at_z_A": 15.26, "symbols": "Al Al Al Al Al Al Al Al Al Al Al Al Al Al Al Al Al Al Al Al Al Al Al Al Al Al Al Al Al Al Al Al Al Al Al Al Al Al Al Al Al Al Al Al Al Al Al Al Al Al Al Al Al Al Al Al Al Al Al Al Al Al Al Al Al Al Al Al Al Al Al Al Al Al Al Al Al Al Al Al Al Al Al Al Al Al Al Al Al Al Al Al Al Al Al Al Al Al Al Al Al Al Al Al Al Al Al Al Al Al Al Al Al Al Al Al Al Al Al Al Al Al Al Al Al Al Al Al Al Al Al Al Al Al Al Al Al Al Al Al Al Al Al Al Al Al Al Al Al Al O", "lowest_form_A": [[0.3, 0.97, 0.21], [5.33, 3.44, 0.22], [4.14, 6.01, 0.22], [2.87, 2.16, 0.22], [6.62, 2.32, 28.31], [2.77, 1.04, 28.31], [1.58, -1.52, 28.32], [4.05, 3.51, 28.32], [5.33, -0.23, 28.62], [2.16, 2.95, 30.45], [0.3, 7.29, 0.21], [5.33, 9.76, 0.22], [4.14, 12.32, 0.22], [2.87, 8.47, 0.22], [6.62, 8.64, 28.31], [2.77, 7.36, 28.31], [1.58, 4.8, 28.32], [4.05, 9.82, 28.32], [5.33, 6.08, 28.62], [2.16, 9.26, 30.45], [0.96, 2.86, 2.12], [6.03, 5.35, 2.12], [2.2, 0.28, 2.13], [3.45, 4.1, 2.13], [4.74, 1.57, 2.2], [2.84, 2.2, 4.14], [5.37, 3.48, 4.14], [4.12, 5.98, 4.13], [0.33, 0.95, 4.13], [1.58, 4.73, 4.14], [4.74, 1.57, 6.13], [3.48, 4.1, 6.13], [0.95, 2.84, 6.13], [2.22, 0.31, 6.13], [6.01, 5.37, 6.13], [5.38, 3.47, 8.12], [4.11, -0.32, 8.13], [2.85, 2.21, 8.12], [0.33, 0.94, 8.11], [1.59, 4.73, 8.11], [4.75, 1.58, 10.12], [6.01, 5.38, 10.1], [2.22, 0.32, 10.12], [0.96, 2.83, 10.1], [3.49, 4.12, 10.1], [1.58, 4.72, 12.04], [2.86, 2.22, 12.13], [4.12, -0.31, 12.13], [5.35, 3.53, 12.1], [0.31, 0.97, 12.14], [3.43, 4.16, 14.04], [2.19, 0.32, 14.06], [0.98, 2.87, 14.07], [6.05, 5.39, 14.06], [4.64, 1.57, 14.45], [1.57, 4.78, 16.19], [2.81, 1.03, 16.52], [5.32, -0.24, 16.48], [4.13, 3.5, 16.48], [6.58, 2.24, 16.58], [3.42, -0.89, 18.41], [0.92, 0.35, 18.41], [2.18, 2.94, 18.4], [5.99, 4.18, 18.42], [4.7, 1.64, 18.5], [5.34, -0.26, 20.42], [4.08, 3.55, 20.41], [6.61, 2.27, 20.42], [2.8, 1.02, 20.42], [1.55, 4.8, 20.42], [4.7, 1.64, 22.4], [3.44, -0.88, 22.41], [5.97, 4.17, 22.41], [0.91, 0.39, 22.41], [2.18, 2.91, 22.42], [5.33, -0.25, 24.4], [4.08, 3.54, 24.4], [2.8, 1.01, 24.41], [6.59, 2.28, 24.41], [1.55, 4.82, 24.41], [2.18, 2.92, 26.33], [0.88, 0.38, 26.41], [4.71, 1.62, 26.41], [5.96, 4.2, 26.41], [3.47, -0.87, 26.42], [0.96, 9.17, 2.12], [6.03, 11.67, 2.12], [2.21, 6.59, 2.13], [3.45, 10.42, 2.12], [4.74, 7.89, 2.2], [2.84, 8.51, 4.13], [5.37, 9.79, 4.13], [4.11, 12.3, 4.14], [0.33, 7.26, 4.14], [1.58, 11.05, 4.14], [4.74, 7.89, 6.12], [3.48, 10.41, 6.13], [0.95, 9.15, 6.14], [2.22, 6.63, 6.14], [6.01, 11.68, 6.13], [5.38, 9.78, 8.11], [4.11, 6.0, 8.11], [2.85, 8.52, 8.12], [0.32, 7.26, 8.12], [1.59, 11.05, 8.13], [4.74, 7.9, 10.11], [6.0, 11.66, 10.1], [2.22, 6.63, 10.11], [0.96, 9.14, 10.13], [3.49, 10.42, 10.12], [1.59, 11.06, 12.08], [2.89, 8.51, 12.15], [4.13, 6.04, 12.12], [5.37, 9.75, 12.13], [0.34, 7.2, 12.1], [3.51, 10.5, 14.06], [2.24, 6.59, 14.04], [1.16, 9.2, 14.2], [6.03, 11.62, 14.06], [4.76, 7.91, 14.36], [1.56, 11.12, 16.21], [2.82, 7.37, 16.47], [5.3, 6.07, 16.49], [4.12, 9.83, 16.5], [6.58, 8.55, 16.5], [3.42, 5.43, 18.4], [0.93, 6.66, 18.41], [2.18, 9.25, 18.42], [6.0, 10.49, 18.4], [4.71, 7.95, 18.48], [5.33, 6.06, 20.42], [4.08, 9.86, 20.42], [6.61, 8.59, 20.41], [2.8, 7.33, 20.41], [1.55, 11.12, 20.42], [4.7, 7.96, 22.41], [3.44, 5.43, 22.41], [5.97, 10.48, 22.41], [0.91, 6.7, 22.41], [2.19, 9.22, 22.41], [5.34, 6.07, 24.4], [4.08, 9.85, 24.41], [2.8, 7.32, 24.4], [6.59, 8.6, 24.41], [1.55, 11.13, 24.4], [2.18, 9.23, 26.33], [0.88, 6.7, 26.41], [4.71, 7.94, 26.41], [5.96, 10.52, 26.41], [3.47, 5.44, 26.42], [5.98, 2.2, 13.28]], "top_of_the_easiest_route_A": [[0.3, 0.97, 0.21], [5.33, 3.44, 0.22], [4.14, 6.01, 0.22], [2.87, 2.16, 0.22], [6.62, 2.32, 28.31], [2.77, 1.04, 28.31], [1.58, -1.52, 28.32], [4.05, 3.51, 28.32], [5.33, -0.23, 28.62], [2.16, 2.95, 30.45], [0.3, 7.29, 0.21], [5.33, 9.76, 0.22], [4.14, 12.32, 0.22], [2.87, 8.47, 0.22], [6.62, 8.64, 28.31], [2.77, 7.36, 28.31], [1.58, 4.8, 28.32], [4.05, 9.82, 28.32], [5.33, 6.08, 28.62], [2.16, 9.26, 30.45], [0.96, 2.87, 2.12], [6.04, 5.36, 2.12], [2.21, 0.29, 2.13], [3.45, 4.11, 2.13], [4.75, 1.58, 2.2], [2.85, 2.22, 4.13], [5.38, 3.5, 4.13], [4.13, 6.0, 4.13], [0.34, 0.96, 4.13], [1.6, 4.75, 4.13], [4.76, 1.61, 6.12], [3.5, 4.13, 6.12], [0.96, 2.87, 6.13], [2.24, 0.34, 6.13], [6.02, 5.4, 6.13], [5.41, 3.52, 8.1], [4.13, -0.28, 8.11], [2.87, 2.25, 8.11], [0.34, 0.98, 8.11], [1.62, 4.77, 8.12], [4.78, 1.63, 10.09], [6.04, 5.41, 10.13], [2.22, 0.37, 10.12], [0.98, 2.87, 10.11], [3.54, 4.16, 10.09], [1.68, 4.77, 11.97], [2.91, 2.26, 12.12], [4.14, -0.23, 12.03], [5.4, 3.51, 12.12], [0.3, 1.03, 12.13], [3.49, 4.21, 14.03], [2.11, 0.39, 14.03], [1.03, 2.9, 14.06], [6.02, 5.39, 14.04], [4.68, 1.6, 14.31], [1.62, 4.73, 16.21], [2.75, 1.04, 16.51], [5.34, -0.32, 16.66], [4.11, 3.44, 16.46], [6.58, 2.17, 16.48], [3.37, -0.94, 18.4], [0.89, 0.3, 18.41], [2.16, 2.89, 18.41], [5.97, 4.11, 18.39], [4.68, 1.6, 18.48], [5.31, -0.31, 20.4], [4.06, 3.5, 20.42], [6.58, 2.22, 20.43], [2.79, 0.97, 20.42], [1.54, 4.76, 20.43], [4.68, 1.61, 22.41], [3.43, -0.92, 22.41], [5.96, 4.13, 22.42], [0.9, 0.35, 22.42], [2.17, 2.88, 22.42], [5.32, -0.27, 24.4], [4.07, 3.51, 24.42], [2.79, 0.98, 24.41], [6.58, 2.26, 24.41], [1.54, 4.79, 24.41], [2.17, 2.9, 26.34], [0.88, 0.37, 26.42], [4.7, 1.61, 26.42], [5.96, 4.19, 26.42], [3.46, -0.88, 26.42], [0.96, 9.18, 2.12], [6.04, 11.68, 2.12], [2.21, 6.6, 2.13], [3.46, 10.43, 2.13], [4.75, 7.89, 2.2], [2.85, 8.53, 4.13], [5.38, 9.81, 4.13], [4.13, 12.32, 4.13], [0.34, 7.28, 4.13], [1.59, 11.06, 4.13], [4.76, 7.92, 6.12], [3.49, 10.44, 6.13], [0.97, 9.18, 6.13], [2.24, 6.65, 6.13], [6.03, 11.71, 6.13], [5.4, 9.83, 8.11], [4.13, 6.04, 8.12], [2.87, 8.57, 8.11], [0.35, 7.3, 8.11], [1.61, 11.09, 8.12], [4.76, 7.95, 10.12], [6.04, 11.72, 10.09], [2.25, 6.71, 10.12], [0.99, 9.2, 10.11], [3.51, 10.47, 10.1], [1.64, 11.1, 12.09], [2.91, 8.62, 12.16], [4.15, 6.1, 12.11], [5.39, 9.85, 12.14], [0.32, 7.34, 12.12], [3.6, 10.72, 14.18], [2.28, 6.71, 14.04], [1.01, 9.23, 14.06], [6.32, 11.67, 13.93], [4.75, 8.03, 14.36], [1.54, 11.08, 16.18], [2.81, 7.27, 16.53], [5.29, 6.03, 16.48], [4.01, 9.67, 16.59], [6.55, 8.52, 16.49], [3.42, 5.36, 18.41], [0.94, 6.62, 18.45], [2.12, 9.18, 18.45], [5.98, 10.41, 18.42], [4.7, 7.88, 18.51], [5.32, 6.0, 20.43], [4.06, 9.82, 20.42], [6.6, 8.54, 20.43], [2.79, 7.29, 20.43], [1.52, 11.08, 20.42], [4.69, 7.93, 22.41], [3.43, 5.4, 22.42], [5.96, 10.45, 22.41], [0.9, 6.67, 22.42], [2.17, 9.19, 22.42], [5.33, 6.05, 24.41], [4.08, 9.83, 24.41], [2.8, 7.3, 24.41], [6.58, 8.58, 24.42], [1.54, 11.11, 24.41], [2.17, 9.22, 26.34], [0.88, 6.69, 26.41], [4.7, 7.93, 26.41], [5.96, 10.51, 26.41], [3.46, 5.43, 26.42], [4.89, -0.57, 14.94]]}, "run_times": ["search for forms and paths on the learned potential PET-MAD, 21 runs (108 to 151 atoms): 2 to 4,191 s each on 8 vCPUs (AMD EPYC, Intel Xeon).", "search for forms and paths on the learned potential PET-MAD (151 atoms): 11,458 s on 16 vCPUs (AMD EPYC).", "force constants on the learned potential PET-MAD, from which DFT's optimiser starts, 25 runs (150 to 151 atoms): 38 to 414 s each on 8 vCPUs (AMD EPYC, Intel Xeon).", "r²SCAN relaxations of forms, paths and saddles in the DFT code, 32 runs (150 to 151 atoms): 9 to 233 s each on one H100.", "r²SCAN single point, with a search for lower electronic states, in the DFT code, 21 runs (150 to 151 atoms): 21 to 33 s each on one H100.", "PBEsol stresses of the perfect crystal, for its lattice, in the DFT code (1 atoms): 4 s on 16 vCPUs (AMD EPYC).", "PBEsol single point, with a search for lower electronic states, in the DFT code, 8 runs (150 to 151 atoms): 17 to 29 s each on one H100.", "RPBE stresses of the perfect crystal, for its lattice, in the DFT code (1 atoms): 4 s on 16 vCPUs (AMD EPYC).", "RPBE single point, with a search for lower electronic states, in the DFT code, 8 runs (150 to 151 atoms): 17 to 28 s each on one H100.", "r²SCAN relaxations of forms, paths and saddles in the DFT code, 3 runs (108 to 109 atoms): 75 to 111 s each on 8 vCPUs (AMD EPYC).", "r²SCAN single point, with a search for lower electronic states, in the DFT code (108 atoms): 71 s on 16 vCPUs (AMD EPYC).", "PBEsol single point, with a search for lower electronic states, in the DFT code (108 atoms): 12 s on one H200.", "RPBE single point, with a search for lower electronic states, in the DFT code (108 atoms): 12 s on one H200.", "r²SCAN single point, with a search for lower electronic states, in the DFT code, 3 runs (108 to 109 atoms): 133 to 138 s each on 8 vCPUs (AMD EPYC).", "PBEsol single point, with a search for lower electronic states, in the DFT code, 3 runs (108 to 109 atoms): 65 to 68 s each on 8 vCPUs (AMD EPYC).", "RPBE single point, with a search for lower electronic states, in the DFT code, 3 runs (108 to 109 atoms): 69 to 82 s each on 8 vCPUs (AMD EPYC)."]}